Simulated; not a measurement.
{"formula": "VBr3", "space_group": "C2/c", "property": "refractive index and optical absorption", "method": {"name": "r²SCAN+U+rVV10 by independent particles, moved to HSE06's gap, without excitons, local fields, phonons or spin–orbit coupling", "program": "dft", "known_error": "We have no test on magnets, and in our tests on 54 other crystals with direct gaps over 1.2 eV, it missed the refractive index measured below the gap by 3% on average."}, "notes": ["In a magnet one shift for all transitions is crude, and those within an ion's own shell, which colour many such crystals, are missing. Local fields would lower the index and the absorption most for light polarised perpendicular to its chains.", "The onsets share the error of HSE06's gap. In our tests on 44 magnetic insulators of 3d metals, HSE06 missed the measured gap, mostly an edge of absorption, by 0.7 eV on average, and was usually too wide.", "The remaining notes are on the crystal's structure and ground state.", "In our tests on five chlorides and bromides, the gap in r²SCAN with a U was up to 1.5 eV too narrow.", "r²SCAN+U+rVV10 can choose the wrong magnetic order, or give one to a crystal that really has none.", "With a U, an order of the d orbitals can distort a crystal far more than it really does."], "caution": "The crystal's structure or ground state is in some doubt; see the notes after the results.", "values": {"refractive_index_at_long_wavelengths": 2.09, "electronic_permittivity": 4.38, "refractive_index_at_589_nm": 2.22, "refractive_index_at_589_nm_by_polarisation": {"at 26° from a": 2.11, "along b": 2.17, "at 27° from c": 2.36}, "birefringence_at_long_wavelengths": 0.181, "birefringence_at_589_nm": 0.244, "abbe_number": null, "onset_of_direct_absorption_at_1_per_μm_eV": 2.64, "onset_above_band_gap_eV": 0.07, "onset_of_direct_absorption_at_10_per_μm_eV": 3.13, "direct_absorption_at_589_nm_per_μm": 0, "efficiency_of_an_ideal_solar_cell_0.5_μm_thick_by_direct_absorption_percent": 9.5}, "structure": {"cell": {"a": 11.264, "b": 6.489, "c": 6.193, "beta": 90.92}, "sites": [["V", "4a", 0, 0, 0], ["Br", "4e", 0, 0.31, 0.25], ["Br", "8f", 0.155, 0.1555, 0.7453]], "relaxed_in": "r²SCAN+U+rVV10 (U = 1 eV on V)", "starting_structure": "a calculated one from the Alexandria database"}, "ground_state": {"method": "r²SCAN+U+rVV10", "program": "dft", "energy_above_hull_meV_per_atom": 30, "magnetic_order": "antiferromagnetic"}, "notes_on_the_results": {"notes": ["Every transition is moved up by 1.16 eV, which makes the least direct gap 2.61 eV, as in HSE06. The band gap in HSE06 is 2.58 eV, and without phonons nothing is absorbed between the two.", "The transition across r²SCAN+U+rVV10's least direct gap is weak: its Kane energy 2|p|²/m is 0.01 eV, as a mean over polarisations. Several states lie at each end, and the Kane energy is summed over those at one end. The first transition at that point whose mean Kane energy is 1 eV or more lies 2.29 eV higher.", "The polarisations' onsets lie close together: their spread, from where one reaches 1 per μm to where all do, is 0.08 eV.", "Up to 10 eV, the mean ε₂, smoothed by 0.1 eV, has 6 peaks, of which the lowest in energy and the most prominent are 2.2 at 3.4 eV, 5.5 at 5.0 eV, 5.9 at 6.1 eV and 3.1 at 7.4 eV.", "The mean index rises by 0.1593 from 656 to 486 nm, for an Abbe number of 7.6, which doesn't count, since the crystal absorbs at or near those wavelengths.", "Sunlight (AM1.5G) offers 5.3 mA/cm² above the band gap of 2.58 eV, of which a film 500 nm thick on a mirror, with no reflection at its front, absorbs 4.6. With only the radiative loss of a perfect absorber with that gap, a film's efficiency would be 9.5%.", "The remaining notes are on the crystal's structure and ground state.", "The crystal's relaxation began in space group P6_3/mcm with 8 atoms in the primitive cell, and didn't keep that symmetry.", "The crystal lies 30 meV per atom above another structure of this formula, one built by analogy with a form of CrBr₃, in space group P-1."]}, "run_times": {"this_property": ["HSE06 single point with band energies (16 atoms, 18 k-points, bands at 10 k-points, spin-polarised): 39 s on 16 vCPUs (AMD EPYC).", "r²SCAN+U+rVV10 single point with independent-particle optics (16 atoms, 96 k-points, 24-point k-mesh for the optics, 169 bands, k·p interpolation between the k-points, spin-polarised): 38 s on 16 vCPUs (AMD EPYC).", "r²SCAN+U+rVV10 single point with independent-particle optics (16 atoms, 96 k-points, 1 k-point for the optics, 45 empty bands, spin-polarised): 3.1 min on 16 vCPUs (Intel Xeon).", "Together these used 70 vCPU-minutes."]}}